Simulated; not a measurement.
{"formula": "Cu2AuSn", "space_group": "Ama2", "property": "optical response and colour of a metal", "method": {"name": "r²SCAN", "program": "dft", "known_error": "In our tests on 21 metals, its reflectance near 633 nm missed the measured one by 4 percentage points in the median, but by 19 to 28 in copper, TiN and AuAl₂, and in an earlier test by 38 in VN."}, "notes": ["The spectrum is that of independent particles, without local fields or spin–orbit coupling. The free electrons' damping isn't calculated, but taken as 0.1 eV. The transitions between bands are smeared by 0.1 eV, and their lifetimes, which would smooth peaks and dips, are left out.", "A reflectance is a flat surface's at normal incidence, and the colour is that of its mirror reflection in daylight. They and ε are means over polarisations. The film is free-standing and has that mean ε, and the sunlight is AM1.5G. The sphere is far smaller than the wavelength, and a value for a range is a mean over photon energy.", "r²SCAN puts the filled d bands of Cu and Au too high, so any transitions from them begin too low, in a true metal by some tenths of an eV.", "The lowest plasmon is taken as the first energy at which ε₁ rises through zero with an ε₂ under 2, or under 5 if that zero is sharp. The strongest peak of energy loss can lie far higher. Over 8 eV ε₁ often grazes zero, so the plasmon can be many eV wide, and another zero could have counted. Its energy hasn't been tested against measurement."], "values": {"unscreened_plasma_energy_of_free_electrons_eV": 6.49, "least_unscreened_plasma_energy_over_polarisations_eV": 6.22, "polarisation_of_plasmon_and_onset": "none, as they are those of the mean ε", "lowest_plasmon_eV": 13.2, "interband_onset_eV": null, "reflectance_percent": {"450 nm": 61, "550 nm": 66, "633 nm": 67, "650 nm": 67}, "permittivity_at_633_nm": {"ε1": -12, "ε2": 20}, "interband_ε2": {"0.5 eV": 90, "0.75 eV": 50, "1 eV": 30, "1.25 eV": 28, "1.5 eV": 24, "2 eV": 19, "3 eV": 10, "5 eV": 6.0}, "plasmonic_quality_−ε1/ε2_at_633_nm": 0.61, "colour_CIELAB": {"L*": 85, "a*": -1, "b*": 4, "C*": 4}, "sunlight_absorbed_by_an_opaque_piece_percent": 29, "daylight_through_a_10_nm_film_percent": 22, "width_of_hyperbolic_range_eV": 0.0, "absorption_of_a_small_sphere_in_water_um2_per_um3": {"400 to 700 nm": 17, "700 to 1350 nm": 4.0}, "mean_interband_ε2_from_800_to_2500_nm": 40}, "structure": {"cell": {"a": 4.36, "b": 10.33, "c": 5.69}, "sites": [["Cu", "4b", 0.25, 0.0707, 0], ["Cu", "4b", 0.25, 0.3548, 0.2824], ["Au", "4b", 0.25, 0.0926, 0.5235], ["Sn", "4b", 0.25, 0.3327, 0.7503]], "relaxed_in": "r²SCAN", "starting_structure": "a calculated one from the Alexandria database"}, "ground_state": {"method": "r²SCAN", "program": "dft", "energy_above_hull_meV_per_atom": 100, "magnetic_order": "none"}, "notes_on_the_results": {"notes": ["The free electrons' plasma energy is 6.49 eV (6.8 along a, 6.2 along b and 6.5 along c). With the transitions between bands, the lowest plasmon lies at 13.20 eV, where the mean ε₁ rises through zero and ε₂, with the free electrons' part, is 1.2.", "The mean ε₂ of the transitions between bands is already over 1 at 0.3 eV, the lowest energy that is looked at, so no onset is given. A clear window, in which it stays under 1 just above the plasmon, is looked for only where the plasmon lies under 5 eV.", "At 633 nm, by axis, ε is −10 + 16i along a, −21 + 23i along b and −5.8 + 22i along c. Depending on the polarisation, it reflects 65% along a, 75% along b and 60% along c, a contrast of 15 points.", "The absorption of a small sphere of it in water has no strong, clear peak between 0.5 and 5 eV, but rises to 86 μm² per μm³ by 5 eV. The sphere's plasmon needs ε₁ near −3.5 and a small ε₂."]}, "run_times": {"this_property": ["r²SCAN single point with independent-particle optics (8 atoms, 480 k-points, 240-point k-mesh for the optics, 112 bands, k·p interpolation between the k-points): 2.5 min on 4 vCPUs (Intel Xeon)."]}}